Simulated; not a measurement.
{"formula": "YMnInBr6", "space_group": "P-31c", "property": "relaxed structure and formation energy", "method": {"name": "r²SCAN+U+rVV10 (U = 1.7 eV on Mn)", "program": "dft", "known_error": "On oxides and halides with a U in our tests, it missed measured formation enthalpies by 0.03 eV per atom and volumes by 2% on average. Its competing phases and elements may have used any of our builds. Put on one zero, their energies agreed within 0.13 meV per atom in nine of ten, but about one magnetic run in fifty ended in another state."}, "notes": ["A learned potential took the relaxation's first steps, and DFT finished it. No distortion of lower symmetry was looked for, except any that an order of spins or orbitals brings, so the crystal may be unstable against one.", "The hull is built from a list of measured and predicted phases of these elements, in the same method. Most of those were relaxed by a learned potential and then loosely by DFT, which in a few left the potential's cell as it was.", "The energies of the metals with a U, and of O₂, F₂ and Cl₂, each have a shift that is fitted to measured formation enthalpies.", "Through its 6 Br, Y shares edges with 3 Mn, and corners with 6 In. Through its 6 Br, Mn shares edges with 3 Y, and corners with 6 In. Through its 6 Br, In shares corners with 6 Y and 6 Mn.", "Our list of phases has no other structure of this formula, so none was compared.", "In our tests on five chlorides and bromides, the gap in r²SCAN with a U was up to 1.5 eV too narrow.", "r²SCAN+U+rVV10 can choose the wrong magnetic order, or give one to a crystal that really has none."], "caution": "Some of these results are doubtful; see the notes after them.", "values": {"formation_energy_eV_per_atom": -1.506, "energy_above_hull_meV_per_atom": 34, "band_gap_eV": 3.1, "gap_is_direct": true, "least_direct_gap_eV": 3.1, "density_g_per_cm3": 4.07, "volume_Å3_per_atom": 33.46, "magnetic_order": "antiferromagnetic", "kind_of_order_is_decided_in_this_method": false, "net_moment_μB_per_formula_unit": 0.0, "dimensions_of_bonding": 3, "is_polar": false, "nearest_neighbours_Å": {"Mn–Br": 2.7, "Y–Br": 2.79, "In–Br": 3.23}, "neighbours": {"Y": "6 Br at 2.79 Å [YBr₆ octahedron, angles 82 to 97°]", "Mn": "6 Br at 2.70 Å [MnBr₆ octahedron, angles 85 to 98°]", "In": "6 Br at 3.23 Å [InBr₆ octahedron]", "Br": "1 Mn at 2.70 Å, 1 Y at 2.79 Å and 1 In at 3.23 Å"}, "lowest_mixture_of_other_formulas": [{"formula": "YIn2Br5", "space_group": "Pnma", "share_of_atoms": 0.444, "formation_energy_eV_per_atom": -1.453, "structure_is_from": "Alexandria"}, {"formula": "MnBr2", "space_group": "P-3m1", "share_of_atoms": 0.333, "formation_energy_eV_per_atom": -1.259, "structure_is_from": "the Materials Project"}, {"formula": "YBr3", "space_group": "C2/m", "share_of_atoms": 0.222, "formation_energy_eV_per_atom": -2.13, "structure_is_from": "the Materials Project"}], "energy_above_that_mixture_meV_per_atom": 34}, "structure": {"cell": {"a": 7.09, "c": 13.833}, "sites": [["Y", "2c", "1/3", "2/3", 0.25], ["Mn", "2d", "2/3", "1/3", 0.25], ["In", "2b", 0, 0, 0], ["Br", "12i", 0.0103, 0.3768, 0.635]], "relaxed_in": "r²SCAN+U+rVV10 (U = 1.7 eV on Mn)", "before_relaxation": {"source": "a calculated one from the Alexandria database", "space_group": "P-31c", "cell": {"a": 7.144, "c": 14.538}, "sites": [["Y", "2c", "1/3", "2/3", 0.25], ["Mn", "2d", "2/3", "1/3", 0.25], ["In", "2b", 0, 0, 0], ["Br", "12i", 0.0117, 0.3752, 0.641]]}}, "notes_on_the_results": {"notes": ["The formation energy is relative to hcp Y (ferromagnetic in r²SCAN+rVV10, unlike the real metal; the moments lower that metal by about 40 meV per Y atom), Mn's fitted energy, fcc In and solid Br₂.", "The magnetic order is undecided, since the lowest states are too close to rank with confidence. The spins lie 7.1 Å or more apart and hardly couple, so they would be paramagnetic at all but the lowest temperatures.", "The gap depends on the order: in r²SCAN+U+rVV10 and on the same k-points, another state, with a net moment of 5.0 μB per formula unit, has a gap that is 0.15 eV narrower.", "Occupations of the d shells' natural orbitals, out of 1 for each spin, with U = 1.7 eV on Mn: Mn, majority 1.00 × 5 and minority 0.10 × 2, 0.02 × 3.", "The band gap is direct, at Γ."]}, "run_times": {"relaxation_and_ground_state": ["The learned potential PET-OMat, first guess at the structure, which DFT may not use (18 atoms): 14 s on 4 vCPUs (AMD EPYC).", "r²SCAN+U+rVV10 single point, 7 runs (spin-polarised): from 11 s (18 atoms, 32 k-points) to 68 s (36 atoms, 16 k-points, light settings) on 16 vCPUs (Intel Xeon), summing to 2.9 min.", "r²SCAN+U+rVV10 relaxation, 3 runs (18 atoms, spin-polarised): from 15 s (75 k-points, 2 steps) to 32 s (32 k-points, 7 steps) on 16 vCPUs (Intel Xeon), summing to 67 s.", "r²SCAN+U+rVV10 single point with band energies, 2 runs (18 atoms, 75 k-points, spin-polarised): 31 s (bands at 16 k-points) and 46 s (bands at 28 k-points) on 16 vCPUs (Intel Xeon).", "Together these used 86 vCPU-minutes."]}}